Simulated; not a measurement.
{"formula": "Cs4GeSe4", "space_group": "P4_2/nmc", "property": "electric field gradients and quadrupole couplings", "method": {"name": "r²SCAN+rVV10", "program": "dft", "known_error": "In our tests on 74 crystals, 83 quadrupole couplings of various elements lay typically 10% from the measured ones, and within 25% four times in five, though small ones can be far off."}, "notes": ["The gradients are for atoms at rest. Vzz is the tensor's principal value of largest size. A coupling is the size of eQVzz/h, for the isotope's tabulated quadrupole moment Q (Stone, IAEA, INDC(NDS)-0833, 2021).", "The remaining notes are on the crystal's structure and ground state.", "The gap in r²SCAN+rVV10 is typically 20 to 30% too narrow, by our tests."], "caution": "Some of these results are doubtful; see the notes after them.", "structure": {"origin_choice": 2, "cell": {"a": 9.894, "c": 7.351}, "sites": [["Cs", "8g", 0.25, 0.0291, 0.5898], ["Ge", "2a", 0.75, 0.25, 0.75], ["Se", "8g", 0.25, 0.5495, 0.0732]], "relaxed_in": "r²SCAN+rVV10", "starting_structure": "a calculated one from the Alexandria database"}, "values": {"sites": {"Cs": {"Vzz_1e21_V_per_m2": 5.37, "asymmetry": 0.91, "Vzz_axis": "at 69° to its shortest bond (to Se)", "isotope": "133Cs", "quadrupole_coupling_size_MHz": 0.445, "highest_NQR_line_MHz": 0.087}, "Ge": {"Vzz_1e21_V_per_m2": 0.87, "asymmetry": 0.0, "isotope": "73Ge", "quadrupole_coupling_size_MHz": 4.12, "highest_NQR_line_MHz": 0.686}, "Se": {"Vzz_1e21_V_per_m2": 36.6, "asymmetry": 0.13}}}, "ground_state": {"method": "r²SCAN+rVV10", "program": "dft", "energy_above_hull_meV_per_atom": 16, "magnetic_order": "none"}, "notes_on_the_results": {"notes": ["Where the asymmetry is near 1, Vzz's sign and axis say little.", "The remaining notes are on the crystal's structure and ground state.", "The crystal lies 16 meV per atom above another structure of this formula, one built by analogy with a form of Cs₄SiSe₄, in space group P-43n."]}, "run_times": {"this_property": ["r²SCAN+rVV10 single point with electric field gradients (18 atoms, 54 k-points): 32 s on 4 vCPUs (Intel Xeon)."]}}